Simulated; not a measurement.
{"property": "XPS core-level shifts at a defect", "host": "hexagonal La₂O₃", "formula": "La2O3", "space_group": "P-3m1", "defect": "Al on a site of La next to Si on a site of La", "symbol": "Al_La–Si_La(-1)", "charge": -1, "series": ["Core-level shifts of Al in hexagonal La₂O₃", "Core-level shifts of Si in hexagonal La₂O₃", "Core-level shifts of the host's atoms around a guest on a site of La next to Si on a site of La in hexagonal La₂O₃"], "method": "Every value is calculated by DFT, and not measured, in the plane-wave PAW program VASP 6.6.1. The cell has 120 sites, on a lattice from r²SCAN in our DFT code, with one mean-value k-point, a cutoff of 410 eV and the PAW files Al_GW, La, O and Si_GW. The start is the lowest state of this charge in an earlier search of many sites, shapes and spins, in r²SCAN and HSE06. Its relaxation is in the meta-GGA r²SCAN, as a closed shell. That state's bonds, charges and core levels are used to choose at most three atoms, within 5.5 Å of the defect. On that structure, r²SCAN, the screened hybrid HSE06 and the GGA PBEsol give each one's binding energy as the difference of two total energies (ΔSCF), without and with a whole core hole. Its electron leaves the cell, the valence electrons relax, and the atoms and the other core electrons are held. The hole has no spin, and there is no spin–orbit coupling. Such an energy holds a constant of the PAW file, so only its shift is given, from a reference in the same supercell. Our own code aligns each cell with the perfect one by its far atoms' core levels, and takes out the potential of a charged defect's images, as Kumagai and Oba's point charges (Phys. Rev. B 89, 195205) in the crystal's calculated static permittivity. Bader charges are from critic2, with the smooth valence density summed in the whole density's basins, so they can differ from all-electron ones. The warm-ups start from neutral atoms' density, which in a charged cell draws a harmless warning from VASP's mixer (BRMIX).", "definitions": "A positive shift is to a higher binding energy. It's that between two peaks of one sample, with one Fermi level, in the limit of few defects. A defect that moves the Fermi level also moves all the peaks together, which isn't counted. A charged defect's own potential is counted, with no screening by free carriers or by a nearby defect of the other sign. The initial-state part is from the Kohn–Sham core level in the ground state, and the screening part is the rest, which is negative where the electrons screen the hole better than at the reference. The final state is the one that an SCF with a closed shell reached, and there are no satellites, widths or intensities. Few atoms lie beside a dilute defect, so a shift doesn't show that its peak could be seen. A small v is a vacancy.", "lab_check": "This method missed its lab check, whose mark was a mean miss of 25%. On 36 shifts of a host's atom with one or two known bonds changed, r²SCAN's mean miss was 0.63 eV, or 56% of the measured shifts' mean size (59% in HSE06 and 52% in PBEsol). Of the 34 that were measured at 0.3 eV or more, it gave 33 the right sign and 1 almost no shift, but it gave the smaller shift of Si–H in silicon the wrong sign. All are lines of O, C, Si, Ge or As, so no metal's line was checked, and none was measured at a lone defect in a bulk crystal. They are of the same bond at a surface, at an interface or in a film, where its strain, screening and charge differ. Our shift was too large in 13 of the 14 where our defect was charged (mostly O–H), and too small in 15 of the 22 where it was neutral. On 6 shifts between two forms of a guest, mostly in heavily doped or implanted samples, r²SCAN's mean miss was 2.55 eV (89%), with every sign right. Most of that miss is from two shifts in SiO₂ between forms of opposite charge, which it made about 2.5 times too large.", "known_error": "In our tests in r²SCAN, a cell about twice as large moved 35 shifts at 16 charged defects by a mean 0.02 eV (1.5% of their mean size) and at most 0.08, and 12 shifts at 6 neutral ones by a mean 0.04 eV (6%) and at most 0.15, at a deep defect in silicon. A cutoff of 600 eV with harder PAW files for the light elements moved 20 shifts by a mean 0.01 eV (0.7%). Like atoms' core levels in the perfect cells differ by up to 0.04 eV, and mostly by under 0.01, so a shift of under 0.1 eV means little. Searching 61 defects again, with three times the random moves, found a lower state at 7 of their 183 stable charges (4%).", "notes": ["In our tests on a few gas molecules, the frozen core of this PAW file for Al put two Al 2p shifts a mean 0.15 eV (12%) off all-electron ΔSCF's in PySCF.", "In our tests on a few gas molecules, the frozen core of this PAW file for Si made Si 2p shifts about 10% larger than all-electron ΔSCF's in PySCF with bonds to F or Cl, and about 20% with bonds to O."], "lines": [{"line": "Al 2p", "atom": "Al1", "which": "the defect's own Al", "neighbours_in_r²SCAN": "4 O at 1.76 to 1.81 Å", "Bader_charge_in_r²SCAN_e": 2.45, "against": "the line of Al_La(0) in the same crystal", "shift_eV": {"r²SCAN": -0.29, "HSE06": -0.3, "PBEsol": -0.28}, "agreement_between_methods": "The three methods agree on the sign. They span 0.02 eV, or 7% of their mean size.", "parts_in_r²SCAN_eV": {"initial_state": -0.28, "screening": -0.01}, "alignment_and_images_included_in_r²SCAN_eV": -0.18, "reference_sites_in_r²SCAN": [{"neighbours": "4 O at 1.79 to 1.82 Å", "Bader_charge_e": 2.45}]}, {"line": "Si 2p", "atom": "Si2", "which": "the defect's own Si", "neighbours_in_r²SCAN": "3 O at 1.72 to 1.79 Å", "Bader_charge_in_r²SCAN_e": 1.79, "against": "the line of Si_La(+1) in the same crystal", "shift_eV": {"r²SCAN": -1.61, "HSE06": -1.57, "PBEsol": -1.37}, "agreement_between_methods": "The three methods agree on the sign. They span 0.24 eV, or 16% of their mean size.", "parts_in_r²SCAN_eV": {"initial_state": -1.02, "screening": -0.59}, "alignment_and_images_included_in_r²SCAN_eV": -0.29, "reference_sites_in_r²SCAN": [{"neighbours": "4 O at 1.65 to 1.68 Å", "Bader_charge_e": 3.15}]}, {"line": "O 1s", "atom": "O4", "which": "the O whose bonds the defect changes most, or one of several such, which is on or near a site of its own, 1.7 Å from the nearest part of the defect", "neighbours_in_r²SCAN": "1 Si at 1.72 Å and 3 La at 2.54 to 2.80 Å", "Bader_charge_in_r²SCAN_e": -1.56, "against": "the line of O on the same kind of site in the perfect crystal", "shift_eV": {"r²SCAN": 0.62, "HSE06": 0.6, "PBEsol": 0.53}, "shift_from_the_mean_line_of_all_its_sites_eV": {"r²SCAN": 0.75, "HSE06": 0.74, "PBEsol": 0.66}, "agreement_between_methods": "The three methods agree on the sign. They span 0.09 eV, or 15% of their mean size.", "parts_in_r²SCAN_eV": {"initial_state": 0.37, "screening": 0.25}, "alignment_and_images_included_in_r²SCAN_eV": -0.32, "reference_sites_in_r²SCAN": [{"share": 0.33, "neighbours": "6 La at 2.73 Å", "Bader_charge_e": -1.44, "shift_from_the_mean_eV": -0.26}, {"is_this_atom's": true, "share": 0.67, "neighbours": "4 La at 2.37 to 2.45 Å", "Bader_charge_e": -1.36, "shift_from_the_mean_eV": 0.13}]}], "structure_in_r²SCAN": {"shape": "One Al lies 0.79 Å from a 7-fold site of La, with 4 O at 1.76 to 1.81 Å. One Si lies 0.92 Å from a 7-fold site of La, with 3 O at 1.72 to 1.79 Å. Those two atoms are 4.88 Å apart. Of the host's other atoms, these have drawn together: O–La from 3.68 to 2.55 Å, O–La from 3.68 to 2.70 Å, La–La from 5.45 to 4.52 Å and O–La from 3.68 to 2.70 Å. Of the host's other atoms, these have drawn apart: La–O from 2.45 to 4.19 Å.", "largest_force_eV_per_Å": 0.03, "triplet_above_the_closed_shell_at_this_structure_and_k_point_eV": 2.57, "nearest_and_most_shifted_atoms": {"columns": "atom, x, y and z (Å from the defect's middle), Bader charge (e), and initial-state shift (eV; Al 2p, La 3d, O 1s and Si 2p) from its own site in the perfect crystal, or for one of the defect's own atoms from its reference", "rows": ["Al1 -1.384 1.928 -0.560 +2.45 -0.28", "Si2 1.384 -1.928 0.560 +1.79 -1.02", "O3 2.316 -0.852 -0.396 -1.55 +0.39", "O4 0.911 -3.285 -0.381 -1.56 +0.37", "O5 -1.518 0.247 -0.040 -1.53 -0.40", "O6 2.687 -2.677 1.528 -1.57 +0.64", "O7 -1.369 1.779 -2.352 -1.49 +0.09", "O8 -2.886 2.909 -0.405 -1.53 +0.02", "O9 0.174 2.832 -0.429 -1.52 -0.03", "La10 0.542 -3.645 3.186 +2.06 +0.06", "La11 -3.272 3.078 -3.010 +2.08 -0.06", "La12 0.594 3.008 -2.975 +2.09 -0.17", "La13 4.670 -1.552 0.227 +2.08 -0.02", "La14 2.694 -4.983 0.240 +2.09 -0.08", "O15 0.963 1.054 2.026 -1.36 -0.38", "O16 -1.685 -2.746 1.734 -1.41 -0.36", "O17 -1.277 4.540 1.816 -1.41 -0.38", "O18 -3.686 0.714 1.830 -1.40 -0.46"]}, "references": {"Al_La(0)": "One Al lies 0.88 Å from a 7-fold site of La, with 4 O at 1.79 to 1.82 Å.", "Si_La(+1)": "One Si lies 0.91 Å from a 7-fold site of La, with 4 O at 1.65 to 1.68 Å."}, "primitive_cell_Å": ["3.9352 0.0000 0.0000", "-1.9676 3.4080 0.0000", "0.0000 0.0000 6.1270"], "supercell_matrix": [[2, 4, 0], [2, -2, 0], [-1, -2, -2]], "nearest_image_Å": 13.6}, "run_times": ["r²SCAN relaxation in VASP, with core levels and a triplet's single point, 3 runs (120 atoms): 2,129 to 4,272 s each on 16 vCPUs (AMD EPYC, Intel Xeon).", "r²SCAN relaxation of the perfect cell in VASP, with core levels (120 atoms): 1,021 s on 16 vCPUs (AMD EPYC).", "r²SCAN single point in VASP, and its Bader charges in critic2, 4 runs (120 atoms): 353 to 1,910 s each on 16 vCPUs (AMD EPYC, Intel Xeon).", "r²SCAN single points without a core hole and with each, in VASP, from a semilocal warm-up, 4 runs (120 atoms): 1,868 to 2,306 s each on 16 vCPUs (AMD EPYC).", "HSE06 single point without a core hole, in VASP, from a semilocal warm-up, 4 runs (120 atoms): 1,136 to 1,659 s each on 16 vCPUs (AMD EPYC, Intel Xeon).", "HSE06 single point with a core hole, in VASP, from a semilocal warm-up, 7 runs (120 atoms): 1,027 to 2,229 s each on 16 vCPUs (AMD EPYC, Intel Xeon).", "PBEsol single points without a core hole and with each, in VASP, from a semilocal warm-up, 4 runs (120 atoms): 328 to 1,007 s each on 16 vCPUs (AMD EPYC, Intel Xeon).", "PBEsol single point without a core hole, in VASP, from a semilocal warm-up (120 atoms): 292 s on 16 vCPUs (AMD EPYC)."]}